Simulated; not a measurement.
{"step": "CH3CNHCH3* → CH3CNHCH2* + H*", "face": "CoSi₂(110)", "about": "Part of a network of reactions for the thermal atomic layer deposition of CoSi2 on itself. The slab was cut from the crystal at rev-vdW-DF2's lattice (a = 5.349 Å), and is 7.6 Å thick, with its lowest 60% of atoms held and Co and Si outermost. In rev-vdW-DF2 its surface energy is 16% above that of the lowest face that was tried, (111), at chemical potentials midway between those of the film's equilibria with its two neighbouring solids. In rev-vdW-DF2's tests of this slab with Cl, CO and an adatom, a finer k-mesh than the energies' moved an energy of adsorption by up to 0.03 eV (1.8%), a wider cell (where the site was the same) by 0.02 eV (1.3%), and more held layers by 0.03 eV (1.8%), where the percentages are of those energies' mean size.", "method": "Plane-wave PAW DFT in our DFT code. rev-vdW-DF2 made the structures and vibrations, from starts that learned potentials proposed, and r²SCAN+rVV10, optB88-vdW and RPBE are single points on those structures. optB88-vdW is close kin to rev-vdW-DF2, so their agreement shows little, and RPBE has no dispersion, so it binds large fragments too weakly. A star marks what is adsorbed. Each fragment is alone in its cell on a clean face, where a film that grows is crowded and rough. Energies are electronic, with no zero-point energy unless they say so. The slab is Co30Si60, with its lowest 54 atoms held, in a cell of 1.21 nm² by 25 Å, with a dipole correction. Its k-mesh is 2×2 shifted for structures and 3×3 shifted for energies, which are extrapolated from a Gaussian smearing of 0.2 eV. Each energy had a search for lower electronic states. rev-vdW-DF2's also tested for a magnet, and the other methods have spin only where it found one. Wavenumbers are with the slab held still, so by the reduced mass the stretch of a bond to one of its atoms is too low, by up to about half where that atom is much the lighter. Reactants and products are each at their lowest found, and apart, from runs that aren't among those timed here. Atoms count as bonded within 1.22 times the sum of their covalent radii plus 0.1 Å, and hollows of different stacking aren't told apart.", "search": "The learned potential PET-MAD began 18 scans and 40 guesses with the bonds half made, and refined the lowest, which it also tried at 24 other places. Another learned potential climbed from 32 copies of the lowest tops. DFT tried 3 of the lowest paths, and a lower one may exist. Moves between sites and conformers are taken to be faster than the step. One calculator jumped between all these structures, which is the likely cause of any warning on its trajectory's energy.", "known_errors": ["Against 15 barriers of small molecules on Ru, Rh, Ir and NiAl, derived from measurements (three are those of functionals that match molecular beams, one of them RPBE), the mean absolute error was 0.41 eV (46% of the mean size) in rev-vdW-DF2, 0.50 (55%) in r²SCAN+rVV10, 0.35 (39%) in optB88-vdW and 0.16 (18%) in RPBE. On average rev-vdW-DF2 put the 7 from the gas 0.56 eV (77%) too low, the 5 splittings on the surface 0.29 eV (31%) too low and the 3 recombinations 0.28 eV (22%) too high. In rev-vdW-DF2, 29 differences between them of over 0.2 eV (0.87 on average) were 58% off, and 86% had the right sign. So rev-vdW-DF2 missed our pass mark (0.2 eV and 25%, with differences under 50% off and 85% right in sign). RPBE met it. Trends between faces are barely tested. No measured case had a halogen, a precursor or a large ligand, or was on Mo or a silicide.", "A random 162 steps were searched again on PET-MAD alone, about three times as hard and from another seed. In rev-vdW-DF2 its top was over 0.1 eV lower (about 14% of a typical barrier) in 24, and that much higher in 11. Only 10 of the lower ones were converged saddles that lead to the products, and those were at most 0.5 eV lower.", "As a test of the program alone, VASP made r²SCAN+rVV10 single points on the same structures for 1099 steps of smaller fragments without spin. Its barriers differed from our DFT code's by a mean 0.004 eV (0.6% of their mean size), and by at most 0.03."], "outcome": "The top is a saddle that was converged on DFT's forces, with a negative curvature along its mode. DFT relaxations from its two sides gave the structures before and after it. Those could stop at 0.05 eV/Å, so either may be a shelf and no true minimum.", "top_above_the_reactants_eV": {"rev-vdW-DF2": 0.92, "r²SCAN+rVV10": 0.97, "optB88-vdW": 0.95, "RPBE": 1.06, "range": "0.14 eV, 14% of their mean size (0.05 eV without RPBE)"}, "reaction_energy_eV": {"rev-vdW-DF2": -0.03, "r²SCAN+rVV10": -0.25, "optB88-vdW": 0.02, "RPBE": 0.15, "range": "0.40 eV, 356% of their mean size (0.27 eV without RPBE)", "signs": "differ, but only by RPBE's"}, "rates": {"about": "By transition-state theory, at kT/h over the highest in free energy of the top and the two sides, with no tunnelling, diffusion or count of equivalent paths. Where two fragments meet, a constant is per site, and is to be multiplied by both coverages. The adsorbate's atoms vibrate harmonically on a rigid slab, with imaginary modes and those under 50 cm⁻¹ raised to that, which understates the entropy of what is loosely bound.", "°C": [200, 300, 400], "forward": {"rev-vdW-DF2_zero_point_change_to_the_top_eV": -0.18, "rev-vdW-DF2_prefactor_over_the_top_at_300_°C_per_s": "4.6e+12", "log10_rate_constant_per_s": {"rev-vdW-DF2": [4.7, 6.1, 7.2], "r²SCAN+rVV10": [4.2, 5.7, 6.8], "optB88-vdW": [4.5, 5.9, 7.0], "RPBE": [3.3, 4.9, 6.1], "range": [1.4, 1.2, 1.1], "range_without_RPBE": [0.5, 0.4, 0.4]}}, "backward": {"rev-vdW-DF2_zero_point_change_to_the_top_eV": -0.06, "rev-vdW-DF2_prefactor_over_the_top_at_300_°C_per_s": "2.1e+13", "log10_rate_constant_per_s": {"rev-vdW-DF2": [3.8, 5.5, 6.7], "r²SCAN+rVV10": [0.9, 3.1, 4.7], "optB88-vdW": [4.0, 5.7, 6.9], "RPBE": [4.2, 5.9, 7.0], "range": [3.3, 2.8, 2.3], "range_without_RPBE": [3.1, 2.6, 2.2]}}}, "in_rev-vdW-DF2": {"apart": {"CH3CNHCH3*": "C to 1 Co and 1 Si; N to 1 Co", "CH3CNHCH2*": "C to 1 Si; N to 1 Co; C to 1 Co and 1 Si", "H*": "H to 1 Co and 1 Si"}, "along_the_path": {"before": {"eV_against_the_top_on_the_structures_mesh": -0.63, "parting_C8–H9_Å": 1.12, "bonded": "C to 2 Si"}, "top": {"eV_against_the_top_on_the_structures_mesh": 0.0, "parting_C8–H9_Å": 1.92, "bonded": "C to 2 Si; H to 1 Co and 1 Si"}, "after": {"eV_against_the_top_on_the_structures_mesh": -0.13, "parting_C8–H9_Å": 3.07, "bonded": "C to 2 Si; H to 1 Co and 1 Si"}}, "at_the_top": {"bonds_to_the_slab_Å": {"C5–Si(s)": [1.96, 2.03], "H9–Co(s)": [1.64], "H9–Si(s)": [1.76]}, "own_bonds_Å": {"C1–C5": 1.53, "C5–N6": 1.44, "N6–C8": 1.31}, "bader_charge_e": -1.09, "bader_charges_e": {"C1": 0.03, "C5": -0.72, "N6": -1.14, "C8": 0.54}, "work_function_eV": {"clean": 5.09, "with_it": 4.26}, "d_band_centre_of_the_bonded_atoms_when_clean_eV": -1.17, "largest_move_of_a_slab_atom_Å": 0.13, "wavenumbers_cm-1": "98i 103 147 177 205 259 284 324 424 549 604 616 741 854 876 920 1014 1033 1077 1168 1287 1349 1359 1416 1423 1440 1525 2911 2973 2991 3014 3063 3173", "structure_Å": "C1 0.00 0.00 2.44; H2 0.33 -0.91 1.93; H3 -0.82 -0.27 3.13; H4 0.85 0.37 3.03; C5 -0.48 1.04 1.43; N6 -0.95 2.23 2.09; H7 -1.88 2.58 1.75; C8 -0.19 3.10 2.71; H9 0.34 4.08 1.15; H10 -0.65 4.00 3.12; H11 0.82 2.82 3.00; Si(s) -1.73 0.52 0.01; Si(s) 0.87 1.46 -0.01; Co(s) 1.48 3.71 0.03; Si(s) -0.32 5.13 -0.10"}}, "run_times": ["a search for a fragment's poses with the learned potential PET-MAD (101 atoms): 808 s on 16 vCPUs (AMD EPYC).", "a search for a step's saddles with the learned potential PET-MAD (101 atoms): 1,876 s on 16 vCPUs (AMD EPYC).", "rev-vdW-DF2 search for a saddle and its ends in our DFT code, with the learned potential PET-MAD choosing the steps (101 atoms): 1,874 s on 16 vCPUs (AMD EPYC).", "rev-vdW-DF2 relaxation of a slab in our DFT code (90 atoms): 25 s on 16 vCPUs (AMD EPYC).", "rev-vdW-DF2 single point on a slab in our DFT code, with a search for lower electronic states, 3 runs (90 to 101 atoms): 59 to 470 s each on 16 vCPUs (AMD EPYC, Intel Xeon).", "r²SCAN+rVV10 single point on a slab in our DFT code, with a search for lower electronic states, 2 runs (90 to 101 atoms): 132 to 444 s each on 16 vCPUs (AMD EPYC, Intel Xeon).", "optB88-vdW single point on a slab in our DFT code, with a search for lower electronic states, 2 runs (90 to 101 atoms): 91 to 154 s each on 16 vCPUs (Intel Xeon).", "RPBE single point on a slab in our DFT code, with a search for lower electronic states, 2 runs (90 to 101 atoms): 38 to 143 s each on 16 vCPUs (AMD EPYC, Intel Xeon).", "searches for saddles and their ends with a learned potential, and not DFT (101 atoms): 23 s on one shared H100.", "rev-vdW-DF2 force constants of an adsorbate by finite differences in our DFT code, 2 runs (101 atoms): 505 to 573 s each on 16 vCPUs (AMD EPYC)."]}